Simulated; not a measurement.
{"formula": "Zr3Fe4As4", "space_group": "Pm", "property": "band gap", "method": {"name": "HSE06, without phonons or spin–orbit coupling", "program": "dft", "known_error": "In our tests HSE06 closed several narrow gaps, of up to 0.3 eV, and an optical one of 0.75 eV. A zero can also be false where the real crystal has a lower symmetry."}, "notes": ["The run keeps the crystal's symmetry, so it could miss a gap that needs orbitals or charges to order.", "The remaining notes are on the crystal's structure and ground state.", "r²SCAN puts the magnetic metals Cr, Fe and Co too low in energy beside many of their compounds, so one that has been made can seem unstable, most of all where that element is among its competing phases.", "r²SCAN can give a metal moments that are too large, or that the real one lacks, and can choose the wrong order."], "structure": {"cell": {"a": 6.549, "b": 3.722, "c": 7.633, "beta": 89.94}, "sites": [["Zr", "1a", 0, 0, 0], ["Zr", "1a", 0.4917, 0, 0.8404], ["Zr", "1b", 0.5833, 0.5, 0.4938], ["Fe", "1a", 0.4387, 0, 0.2258], ["Fe", "1a", 0.9173, 0, 0.6165], ["Fe", "1b", 0.1756, 0.5, 0.717], ["Fe", "1b", 0.6698, 0.5, 0.1235], ["As", "1a", 0.2749, 0, 0.5184], ["As", "1a", 0.8136, 0, 0.3076], ["As", "1b", 0.2941, 0.5, 0.0512], ["As", "1b", 0.7977, 0.5, 0.8076]], "relaxed_in": "r²SCAN", "starting_structure": "a calculated one from the Open Quantum Materials Database"}, "values": {"band_gap_eV": 0.0}, "ground_state": {"method": "r²SCAN", "program": "dft", "energy_above_hull_meV_per_atom": 104, "band_gap_eV": 0.0, "magnetic_order": "antiferromagnetic"}, "notes_on_the_results": {"notes": ["The valence and conduction bands overlap, by at least 0.11 eV."]}, "run_times": {"this_property": ["HSE06 single point with band energies (22 atoms, 40 k-points, bands at 12 k-points, spin-polarised): 2.7 min on 32 vCPUs (AMD EPYC).", "HSE06 single point (22 atoms, 40 k-points, spin-polarised): 2.9 min on 16 vCPUs (AMD EPYC).", "Together these used 2.2 vCPU-hours."]}}